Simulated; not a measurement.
{"material": "amorphous Ca₀.₆Sc₀.₄O₁.₂ on GaN", "family": "amorphous insulators on GaN and silicon carbide", "design": {"channel": "GaN", "host": "Ca", "guest": "Sc", "share": 0.4, "nitrogen": 0}, "what": "one periodic stack of amorphous Ca₀.₆Sc₀.₄O₁.₂ and GaN(0001), with two interfaces", "formula": "Ca30Ga120Sc20H18N120O69", "method": "Quenched from the melt with the learned potential PET-MAD, and partly relaxed in r²SCAN with the channel's inner planes held. The barriers use this stack's line-up, HSE06 edges for the channel, and dielectric-dependent PBE0 edges for the vibrating glass. The channel is two mirrored halves, whose backs are capped with hydrogen and face each other across a gap.", "check_against_measurements": {"summary": "Barriers for holes were compared with 18 photoemission values from three groups, mostly of simple oxides on GaN. A change of insulator within one group's values was 0.63 eV off, against 1.03 eV for predicting no change, but among the metal oxides alone it was hardly better than predicting no change. Barriers for electrons failed the same check (1.6 eV off, no better than no change), and oxynitrides, the interface's own dipole and the other properties are unchecked.", "properties": {"barrier for holes": {"bar": "missed, with an error in a change of 0.63 eV, where 0.5 was allowed and predicting no change gives 1.03", "least_change_taken_as_resolved": "0.65 eV"}}, "failed": {"barrier for electrons": "an error in a change of 1.63 eV, against a bar of 0.50 and 1.60 for predicting no change"}}, "known_limit": "Against 12 measured cases on GaN and SiC, ten of this method's conduction edges were within about 0.8 eV, as often high as low. MgO's was about 3 eV too low, and that of an oxide of Al and Ti 1.5 eV too high. So a change in the barrier for electrons between insulators was no better than predicting none.", "caveats": ["By our own rule, a cell is partly crystallised if its cations' strongest Bragg peak is over half a perfect crystal's. Glassy ones have 0.15 to 0.4 of it, and some lie between.", "The hybrid's gaps of these glasses can miss those of real films by about 2 eV either way. Silica's is 9.9 eV against a measured 8.9 (Afanas'ev and Stesmans, 2000), and MgO's barriers on GaN are 2.3 eV for holes and 0.1 for electrons, against a measured 1.2 and 2.8 (Supardan and colleagues, 2019)."], "quench_ps": 13.8, "partly_crystallised": false, "strongest_bragg_peak_of_the_cations": 0.248, "barriers_ev": {"electrons": 2.062, "holes": 0.3}, "r2scan_gap_at_one_k_point_ev": 1.936, "largest_force_left_ev_angstrom": 0.515, "structure_from_learned_potential": {"lattice_angstrom": [[9.567, 5.524, 0.0], [-9.567, 5.524, 0.0], [0.0, 0.0, 49.418]], "sites_fractional": [["Ga", 0.0032, 0.4969, 0.571], ["Ga", 0.1644, 0.829, 0.5607], ["Ga", 0.0066, 0.0099, 0.5704], ["Ga", 0.1704, 0.3348, 0.5701], ["Ga", 0.3422, 0.6767, 0.5695], ["Ga", 0.3419, 0.1671, 0.5704], ["Ga", 0.5009, 0.5031, 0.5697], ["Ga", 0.6785, 0.833, 0.5674], ["Ga", 0.5017, 0.9994, 0.5612], ["Ga", 0.666, 0.3381, 0.5602], ["Ga", 0.8357, 0.6669, 0.5702], ["Ga", 0.8217, 0.1592, 0.5709], ["N", 0.168, 0.6637, 0.5548], ["N", 0.333, 0.997, 0.5542], ["N", 0.1772, 0.1704, 0.5559], ["N", 0.3359, 0.5063, 0.5559], ["N", 0.5106, 0.8378, 0.5541], ["N", 0.499, 0.3365, 0.5542], ["N", 0.6701, 0.6627, 0.5545], ["N", 0.8388, 0.0046, 0.5552], ["N", 0.6646, 0.1695, 0.5536], ["N", 0.8389, 0.5015, 0.5555], ["N", 0.0003, 0.8362, 0.5558], ["N", 0.9954, 0.3271, 0.557], ["Ga", 0.1669, 0.6638, 0.5149], ["Ga", 0.3332, 0.0016, 0.5138], ["Ga", 0.1676, 0.1675, 0.5164], ["Ga", 0.3334, 0.5001, 0.5163], ["Ga", 0.5012, 0.8314, 0.5145], ["Ga", 0.4975, 0.3342, 0.5146], ["Ga", 0.6665, 0.6652, 0.5156], ["Ga", 0.8345, 0.0011, 0.5159], ["Ga", 0.6689, 0.1672, 0.5135], ["Ga", 0.8369, 0.503, 0.5151], ["Ga", 0.9974, 0.8343, 0.5152], ["Ga", 0.9996, 0.3319, 0.5169], ["N", 0.0, 0.5, 0.5023], ["N", 0.1667, 0.8333, 0.5023], ["N", 0.0, 0.0, 0.5023], ["N", 0.1667, 0.3333, 0.5023], ["N", 0.3333, 0.6667, 0.5023], ["N", 0.3333, 0.1667, 0.5023], ["N", 0.5, 0.5, 0.5023], ["N", 0.6667, 0.8333, 0.5023], ["N", 0.5, 0.0, 0.5023], ["N", 0.6667, 0.3333, 0.5023], ["N", 0.8333, 0.6667, 0.5023], ["N", 0.8333, 0.1667, 0.5023], ["Ga", 0.0, 0.5, 0.4626], ["Ga", 0.1667, 0.8333, 0.4626], ["Ga", 0.0, 0.0, 0.4626], ["Ga", 0.1667, 0.3333, 0.4626], ["Ga", 0.3333, 0.6667, 0.4626], ["Ga", 0.3333, 0.1667, 0.4626], ["Ga", 0.5, 0.5, 0.4626], ["Ga", 0.6667, 0.8333, 0.4626], ["Ga", 0.5, 0.0, 0.4626], ["Ga", 0.6667, 0.3333, 0.4626], ["Ga", 0.8333, 0.6667, 0.4626], ["Ga", 0.8333, 0.1667, 0.4626], ["N", 0.1667, 0.6667, 0.4497], ["N", 0.3333, 1.0, 0.4497], ["N", 0.1667, 0.1667, 0.4497], ["N", 0.3333, 0.5, 0.4497], ["N", 0.5, 0.8333, 0.4497], ["N", 0.5, 0.3333, 0.4497], ["N", 0.6667, 0.6667, 0.4497], ["N", 0.8333, 1.0, 0.4497], ["N", 0.6667, 0.1667, 0.4497], ["N", 0.8333, 0.5, 0.4497], ["N", 0.0, 0.8333, 0.4497], ["N", 1.0, 0.3333, 0.4497], ["Ga", 0.1667, 0.6667, 0.4101], ["Ga", 0.3333, 1.0, 0.4101], ["Ga", 0.1667, 0.1667, 0.4101], ["Ga", 0.3333, 0.5, 0.4101], ["Ga", 0.5, 0.8333, 0.4101], ["Ga", 0.5, 0.3333, 0.4101], ["Ga", 0.6667, 0.6667, 0.4101], ["Ga", 0.8333, 1.0, 0.4101], ["Ga", 0.6667, 0.1667, 0.4101], ["Ga", 0.8333, 0.5, 0.4101], ["Ga", 0.0, 0.8333, 0.4101], ["Ga", 1.0, 0.3333, 0.4101], ["N", 0.0, 0.5, 0.3971], ["N", 0.1667, 0.8333, 0.3971], ["N", 0.0, 0.0, 0.3971], ["N", 0.1667, 0.3333, 0.3971], ["N", 0.3333, 0.6667, 0.3971], ["N", 0.3333, 0.1667, 0.3971], ["N", 0.5, 0.5, 0.3971], ["N", 0.6667, 0.8333, 0.3971], ["N", 0.5, 0.0, 0.3971], ["N", 0.6667, 0.3333, 0.3971], ["N", 0.8333, 0.6667, 0.3971], ["N", 0.8333, 0.1667, 0.3971], ["Ga", 0.0, 0.5, 0.3575], ["Ga", 0.1667, 0.8333, 0.3575], ["Ga", 0.0, 0.0, 0.3575], ["Ga", 0.1667, 0.3333, 0.3575], ["Ga", 0.3333, 0.6667, 0.3575], ["Ga", 0.3333, 0.1667, 0.3575], ["Ga", 0.5, 0.5, 0.3575], ["Ga", 0.6667, 0.8333, 0.3575], ["Ga", 0.5, 0.0, 0.3575], ["Ga", 0.6667, 0.3333, 0.3575], ["Ga", 0.8333, 0.6667, 0.3575], ["Ga", 0.8333, 0.1667, 0.3575], ["N", 0.1667, 0.6667, 0.3446], ["N", 0.3333, 1.0, 0.3446], ["N", 0.1667, 0.1667, 0.3446], ["N", 0.3333, 0.5, 0.3446], ["N", 0.5, 0.8333, 0.3446], ["N", 0.5, 0.3333, 0.3446], ["N", 0.6667, 0.6667, 0.3446], ["N", 0.8333, 1.0, 0.3446], ["N", 0.6667, 0.1667, 0.3446], ["N", 0.8333, 0.5, 0.3446], ["N", 0.0, 0.8333, 0.3446], ["N", 1.0, 0.3333, 0.3446], ["H", 0.3333, 1.0, 0.3239], ["H", 0.1667, 0.1667, 0.3239], ["H", 0.3333, 0.5, 0.3239], ["H", 0.5, 0.8333, 0.3239], ["H", 0.6667, 0.6667, 0.3239], ["H", 0.6667, 0.1667, 0.3239], ["H", 0.8333, 0.5, 0.3239], ["H", 0.0, 0.8333, 0.3239], ["H", 1.0, 0.3333, 0.3239], ["Ga", 0.9996, 0.5042, 0.0065], ["Ga", 0.1678, 0.8336, 0.998], ["Ga", 0.0038, 0.9998, 0.9964], ["Ga", 0.1706, 0.3323, 0.0069], ["Ga", 0.3354, 0.6653, 0.998], ["Ga", 0.337, 0.1659, 0.9977], ["Ga", 0.5013, 0.4969, 0.9964], ["Ga", 0.6638, 0.8312, 0.9964], ["Ga", 0.4998, 0.9972, 0.001], ["Ga", 0.6654, 0.3328, 0.0003], ["Ga", 0.8361, 0.6734, 0.9972], ["Ga", 0.8291, 0.1606, 0.0065], ["N", 0.1693, 0.666, 0.0129], ["N", 0.3333, 0.9999, 0.013], ["N", 0.1683, 0.165, 0.0126], ["N", 0.3355, 0.5, 0.0125], ["N", 0.5001, 0.8302, 0.0129], ["N", 0.4987, 0.333, 0.0128], ["N", 0.6646, 0.6654, 0.0114], ["N", 0.8351, 0.9971, 0.012], ["N", 0.6671, 0.1663, 0.0141], ["N", 0.8328, 0.5021, 0.013], ["N", 0.0033, 0.8358, 0.0122], ["N", 0.9996, 0.3326, 0.0115], ["Ga", 0.17, 0.67, 0.0528], ["Ga", 0.3329, 0.0002, 0.0521], ["Ga", 0.1671, 0.1631, 0.0527], ["Ga", 0.3374, 0.5032, 0.0527], ["Ga", 0.5011, 0.8331, 0.052], ["Ga", 0.4986, 0.3335, 0.0519], ["Ga", 0.6662, 0.6663, 0.051], ["Ga", 0.8332, 0.9958, 0.0523], ["Ga", 0.6644, 0.1664, 0.0536], ["Ga", 0.8309, 0.5012, 0.0529], ["Ga", 0.0004, 0.8331, 0.0515], ["Ga", 0.9999, 0.3333, 0.0547], ["N", 0.0, 0.5, 0.0655], ["N", 0.1667, 0.8333, 0.0655], ["N", 0.0, 0.0, 0.0655], ["N", 0.1667, 0.3333, 0.0655], ["N", 0.3333, 0.6667, 0.0655], ["N", 0.3333, 0.1667, 0.0655], ["N", 0.5, 0.5, 0.0655], ["N", 0.6667, 0.8333, 0.0655], ["N", 0.5, 0.0, 0.0655], ["N", 0.6667, 0.3333, 0.0655], ["N", 0.8333, 0.6667, 0.0655], ["N", 0.8333, 0.1667, 0.0655], ["Ga", 0.0, 0.5, 0.1051], ["Ga", 0.1667, 0.8333, 0.1051], ["Ga", 0.0, 0.0, 0.1051], ["Ga", 0.1667, 0.3333, 0.1051], ["Ga", 0.3333, 0.6667, 0.1051], ["Ga", 0.3333, 0.1667, 0.1051], ["Ga", 0.5, 0.5, 0.1051], ["Ga", 0.6667, 0.8333, 0.1051], ["Ga", 0.5, 0.0, 0.1051], ["Ga", 0.6667, 0.3333, 0.1051], ["Ga", 0.8333, 0.6667, 0.1051], ["Ga", 0.8333, 0.1667, 0.1051], ["N", 0.1667, 0.6667, 0.1181], ["N", 0.3333, 1.0, 0.1181], ["N", 0.1667, 0.1667, 0.1181], ["N", 0.3333, 0.5, 0.1181], ["N", 0.5, 0.8333, 0.1181], ["N", 0.5, 0.3333, 0.1181], ["N", 0.6667, 0.6667, 0.1181], ["N", 0.8333, 1.0, 0.1181], ["N", 0.6667, 0.1667, 0.1181], ["N", 0.8333, 0.5, 0.1181], ["N", 0.0, 0.8333, 0.1181], ["N", 1.0, 0.3333, 0.1181], ["Ga", 0.1667, 0.6667, 0.1577], ["Ga", 0.3333, 1.0, 0.1577], ["Ga", 0.1667, 0.1667, 0.1577], ["Ga", 0.3333, 0.5, 0.1577], ["Ga", 0.5, 0.8333, 0.1577], ["Ga", 0.5, 0.3333, 0.1577], ["Ga", 0.6667, 0.6667, 0.1577], ["Ga", 0.8333, 1.0, 0.1577], ["Ga", 0.6667, 0.1667, 0.1577], ["Ga", 0.8333, 0.5, 0.1577], ["Ga", 0.0, 0.8333, 0.1577], ["Ga", 1.0, 0.3333, 0.1577], ["N", 0.0, 0.5, 0.1706], ["N", 0.1667, 0.8333, 0.1706], ["N", 0.0, 0.0, 0.1706], ["N", 0.1667, 0.3333, 0.1706], ["N", 0.3333, 0.6667, 0.1706], ["N", 0.3333, 0.1667, 0.1706], ["N", 0.5, 0.5, 0.1706], ["N", 0.6667, 0.8333, 0.1706], ["N", 0.5, 0.0, 0.1706], ["N", 0.6667, 0.3333, 0.1706], ["N", 0.8333, 0.6667, 0.1706], ["N", 0.8333, 0.1667, 0.1706], ["Ga", 0.0, 0.5, 0.2102], ["Ga", 0.1667, 0.8333, 0.2102], ["Ga", 0.0, 0.0, 0.2102], ["Ga", 0.1667, 0.3333, 0.2102], ["Ga", 0.3333, 0.6667, 0.2102], ["Ga", 0.3333, 0.1667, 0.2102], ["Ga", 0.5, 0.5, 0.2102], ["Ga", 0.6667, 0.8333, 0.2102], ["Ga", 0.5, 0.0, 0.2102], ["Ga", 0.6667, 0.3333, 0.2102], ["Ga", 0.8333, 0.6667, 0.2102], ["Ga", 0.8333, 0.1667, 0.2102], ["N", 0.1667, 0.6667, 0.2232], ["N", 0.3333, 1.0, 0.2232], ["N", 0.1667, 0.1667, 0.2232], ["N", 0.3333, 0.5, 0.2232], ["N", 0.5, 0.8333, 0.2232], ["N", 0.5, 0.3333, 0.2232], ["N", 0.6667, 0.6667, 0.2232], ["N", 0.8333, 1.0, 0.2232], ["N", 0.6667, 0.1667, 0.2232], ["N", 0.8333, 0.5, 0.2232], ["N", 0.0, 0.8333, 0.2232], ["N", 1.0, 0.3333, 0.2232], ["H", 0.3333, 1.0, 0.2438], ["H", 0.1667, 0.1667, 0.2438], ["H", 0.3333, 0.5, 0.2438], ["H", 0.5, 0.8333, 0.2438], ["H", 0.6667, 0.6667, 0.2438], ["H", 0.6667, 0.1667, 0.2438], ["H", 0.8333, 0.5, 0.2438], ["H", 0.0, 0.8333, 0.2438], ["H", 1.0, 0.3333, 0.2438], ["O", 0.4693, 0.6938, 0.8146], ["Ca", 0.8515, 0.0082, 0.7442], ["O", 0.1596, 0.2838, 0.6624], ["Ca", 0.3597, 0.8905, 0.8785], ["O", 0.173, 0.4668, 0.7311], ["O", 0.2138, 0.6222, 0.6693], ["Sc", 0.4094, 0.2563, 0.7511], ["O", 0.5637, 0.4692, 0.7553], ["O", 0.9079, 0.984, 0.6664], ["O", 0.1933, 0.1254, 0.8977], ["O", 0.5296, 0.3099, 0.6592], ["O", 0.3638, 0.9867, 0.9182], ["O", 0.4378, 0.6323, 0.7559], ["O", 0.1215, 0.664, 0.7883], ["Ca", 0.4647, 0.0623, 0.8135], ["O", 0.3419, 0.4348, 0.873], ["O", 0.7093, 0.6622, 0.9087], ["Ca", 0.2183, 0.5437, 0.6278], ["O", 0.7457, 0.1228, 0.6055], ["Ca", 0.4596, 0.7458, 0.6912], ["O", 0.9249, 0.3757, 0.7719], ["Sc", 0.6546, 0.4001, 0.8281], ["O", 0.1573, 0.1848, 0.8415], ["O", 0.0208, 0.0192, 0.9604], ["O", 0.4072, 0.8582, 0.7816], ["Ca", 0.149, 0.102, 0.7993], ["Ca", 0.6319, 0.4775, 0.6912], ["O", 0.0233, 0.7826, 0.8742], ["O", 0.6774, 0.1898, 0.9167], ["Sc", 0.6348, 0.6728, 0.7391], ["O", 0.4943, 0.567, 0.7046], ["O", 0.6873, 0.0472, 0.7612], ["Ca", 0.9756, 0.1901, 0.6294], ["Sc", 0.339, 0.4446, 0.7285], ["O", 0.2904, 0.868, 0.8349], ["O", 0.3399, 0.1626, 0.9607], ["Sc", 0.3159, 0.2466, 0.8673], ["O", 0.469, 0.8146, 0.9098], ["O", 0.8212, 0.007, 0.892], ["Ca", 0.5789, 0.1754, 0.6326], ["O", 0.9177, 0.2893, 0.8273], ["O", 0.8673, 0.3055, 0.6615], ["O", 0.5046, 0.9918, 0.6607], ["O", 0.7281, 0.4393, 0.8681], ["Sc", 0.0986, 0.3505, 0.7678], ["O", 0.8442, 0.6614, 0.607], ["Sc", 0.5178, 0.164, 0.9415], ["Ca", 0.3243, 0.3051, 0.93], ["Ca", 0.6848, 0.4956, 0.9386], ["O", 0.5078, 0.4933, 0.6068], ["O", 0.0178, 0.5095, 0.6073], ["Ca", 0.5655, 0.8811, 0.6267], ["O", 0.4841, 0.4811, 0.9594], ["O", 0.2842, 0.3338, 0.7663], ["O", 0.6829, 0.8733, 0.7102], ["O", 0.6677, 0.8433, 0.9598], ["O", 0.6637, 0.3209, 0.9645], ["O", 0.4786, 0.2258, 0.8491], ["Ca", 0.0058, 0.9813, 0.8665], ["Sc", 0.3604, 0.8398, 0.9439], ["Sc", 0.7641, 0.7938, 0.6831], ["O", 0.9797, 0.1528, 0.7792], ["Ca", 0.7741, 0.0929, 0.6858], ["Ca", 0.265, 0.8426, 0.6749], ["O", 0.1252, 0.5896, 0.8397], ["Sc", 0.8032, 0.1817, 0.7921], ["Sc", 0.0761, 0.7611, 0.8359], ["O", 0.7946, 0.6505, 0.6585], ["O", 0.5594, 0.2373, 0.7281], ["Sc", 0.6541, 0.0061, 0.9067], ["O", 0.6905, 0.8124, 0.6034], ["O", 0.7813, 0.6818, 0.7147], ["Ca", 0.7305, 0.3918, 0.7584], ["Ca", 0.2531, 0.6926, 0.7498], ["O", 0.8402, 0.6824, 0.9611], ["Sc", 0.5872, 0.8607, 0.7867], ["Ca", 0.1715, 0.9807, 0.9345], ["Ca", 0.999, 0.8868, 0.6377], ["O", 0.5081, 0.0012, 0.9643], ["O", 0.1804, 0.3433, 0.6066], ["Ca", 0.3434, 0.2973, 0.6313], ["O", 0.5039, 0.2988, 0.9116], ["O", 0.6701, 0.0085, 0.8145], ["Ca", 0.5117, 0.6665, 0.9346], ["O", 0.3533, 0.1066, 0.7769], ["O", 0.0209, 0.0313, 0.6066], ["Sc", 0.1071, 0.1302, 0.6876], ["O", 0.9743, 0.1677, 0.7102], ["O", 0.2143, 0.4733, 0.7998], ["O", 0.8627, 0.5716, 0.8191], ["O", 0.0249, 0.894, 0.8201], ["Ca", 0.4153, 0.1435, 0.6899], ["O", 0.5896, 0.0542, 0.8715], ["O", 0.6665, 0.2762, 0.7986], ["Ca", 0.8766, 0.5043, 0.6387], ["Ca", 0.4806, 0.0179, 0.7475], ["Sc", 0.6042, 0.2485, 0.8837], ["Ca", 0.527, 0.6234, 0.8534], ["Ca", 0.8402, 0.8594, 0.9358], ["O", 0.3647, 0.7323, 0.6045], ["Ca", 0.1457, 0.3883, 0.8443], ["O", 0.1861, 0.0028, 0.6706], ["O", 0.5563, 0.5, 0.8167], ["Sc", 0.6675, 0.6536, 0.626], ["Sc", 0.2859, 0.7065, 0.8118], ["Sc", 0.8122, 0.6477, 0.877], ["Sc", 0.4201, 0.5157, 0.7897], ["Ca", 0.7858, 0.0906, 0.8518], ["O", 0.6011, 0.7423, 0.6559], ["O", 0.3503, 0.8565, 0.7161], ["O", 0.405, 0.164, 0.6042], ["O", 0.7597, 0.7491, 0.8522], ["Ca", 0.0685, 0.4001, 0.6884], ["O", 0.7286, 0.8039, 0.771], ["O", 0.3388, 0.661, 0.9614], ["Ca", 0.8015, 0.7354, 0.8086], ["O", 0.3019, 0.2423, 0.7146], ["O", 0.1886, 0.8244, 0.9619], ["Sc", 0.9823, 0.4886, 0.8089]]}, "structure_after_r2scan": {"lattice_angstrom": [[9.567, 5.524, 0.0], [-9.567, 5.524, 0.0], [0.0, 0.0, 49.418]], "sites_fractional": [["Ga", 0.0013, 0.4905, 0.5715], ["Ga", 0.1649, 0.828, 0.5615], ["Ga", 0.0061, 0.0113, 0.5704], ["Ga", 0.1727, 0.3339, 0.5701], ["Ga", 0.3411, 0.6734, 0.5704], ["Ga", 0.3441, 0.1657, 0.5702], ["Ga", 0.5022, 0.5014, 0.5703], ["Ga", 0.6787, 0.8309, 0.5678], ["Ga", 0.5032, 0.0002, 0.563], ["Ga", 0.6658, 0.336, 0.5615], ["Ga", 0.836, 0.6645, 0.57], ["Ga", 0.8197, 0.1557, 0.5701], ["N", 0.1667, 0.6613, 0.5556], ["N", 0.3338, 0.9953, 0.5543], ["N", 0.1787, 0.1694, 0.5558], ["N", 0.3379, 0.5058, 0.556], ["N", 0.5096, 0.8365, 0.555], ["N", 0.5, 0.3356, 0.5542], ["N", 0.6704, 0.6613, 0.5546], ["N", 0.8371, 0.0016, 0.5548], ["N", 0.6645, 0.1686, 0.5533], ["N", 0.8393, 0.4988, 0.5556], ["N", 0.001, 0.8365, 0.5561], ["N", 0.9961, 0.3231, 0.5567], ["Ga", 0.1667, 0.6633, 0.5155], ["Ga", 0.3336, 0.0013, 0.5142], ["Ga", 0.1681, 0.1675, 0.5165], ["Ga", 0.3339, 0.5003, 0.5166], ["Ga", 0.5012, 0.8317, 0.5152], ["Ga", 0.4981, 0.3344, 0.5149], ["Ga", 0.6664, 0.665, 0.5158], ["Ga", 0.8342, 0.0006, 0.5159], ["Ga", 0.6683, 0.167, 0.5138], ["Ga", 0.8365, 0.5022, 0.5155], ["Ga", 0.9977, 0.8345, 0.5156], ["Ga", 0.9997, 0.3312, 0.517], ["N", 0.0, 0.5, 0.5023], ["N", 0.1667, 0.8333, 0.5023], ["N", 0.0, 0.0, 0.5023], ["N", 0.1667, 0.3333, 0.5023], ["N", 0.3333, 0.6667, 0.5023], ["N", 0.3333, 0.1667, 0.5023], ["N", 0.5, 0.5, 0.5023], ["N", 0.6667, 0.8333, 0.5023], ["N", 0.5, 0.0, 0.5023], ["N", 0.6667, 0.3333, 0.5023], ["N", 0.8333, 0.6667, 0.5023], ["N", 0.8333, 0.1667, 0.5023], ["Ga", 0.0, 0.5, 0.4626], ["Ga", 0.1667, 0.8333, 0.4626], ["Ga", 0.0, 0.0, 0.4626], ["Ga", 0.1667, 0.3333, 0.4626], ["Ga", 0.3333, 0.6667, 0.4626], ["Ga", 0.3333, 0.1667, 0.4626], ["Ga", 0.5, 0.5, 0.4626], ["Ga", 0.6667, 0.8333, 0.4626], ["Ga", 0.5, 0.0, 0.4626], ["Ga", 0.6667, 0.3333, 0.4626], ["Ga", 0.8333, 0.6667, 0.4626], ["Ga", 0.8333, 0.1667, 0.4626], ["N", 0.1667, 0.6667, 0.4497], ["N", 0.3333, 1.0, 0.4497], ["N", 0.1667, 0.1667, 0.4497], ["N", 0.3333, 0.5, 0.4497], ["N", 0.5, 0.8333, 0.4497], ["N", 0.5, 0.3333, 0.4497], ["N", 0.6667, 0.6667, 0.4497], ["N", 0.8333, 1.0, 0.4497], ["N", 0.6667, 0.1667, 0.4497], ["N", 0.8333, 0.5, 0.4497], ["N", 0.0, 0.8333, 0.4497], ["N", 1.0, 0.3333, 0.4497], ["Ga", 0.1667, 0.6667, 0.4101], ["Ga", 0.3333, 1.0, 0.4101], ["Ga", 0.1667, 0.1667, 0.4101], ["Ga", 0.3333, 0.5, 0.4101], ["Ga", 0.5, 0.8333, 0.4101], ["Ga", 0.5, 0.3333, 0.4101], ["Ga", 0.6667, 0.6667, 0.4101], ["Ga", 0.8333, 1.0, 0.4101], ["Ga", 0.6667, 0.1667, 0.4101], ["Ga", 0.8333, 0.5, 0.4101], ["Ga", 0.0, 0.8333, 0.4101], ["Ga", 1.0, 0.3333, 0.4101], ["N", 0.0, 0.5, 0.3971], ["N", 0.1667, 0.8333, 0.3971], ["N", 0.0, 0.0, 0.3971], ["N", 0.1667, 0.3333, 0.3971], ["N", 0.3333, 0.6667, 0.3971], ["N", 0.3333, 0.1667, 0.3971], ["N", 0.5, 0.5, 0.3971], ["N", 0.6667, 0.8333, 0.3971], ["N", 0.5, 0.0, 0.3971], ["N", 0.6667, 0.3333, 0.3971], ["N", 0.8333, 0.6667, 0.3971], ["N", 0.8333, 0.1667, 0.3971], ["Ga", 0.0, 0.5, 0.3575], ["Ga", 0.1667, 0.8333, 0.3575], ["Ga", 0.0, 0.0, 0.3575], ["Ga", 0.1667, 0.3333, 0.3575], ["Ga", 0.3333, 0.6667, 0.3575], ["Ga", 0.3333, 0.1667, 0.3575], ["Ga", 0.5, 0.5, 0.3575], ["Ga", 0.6667, 0.8333, 0.3575], ["Ga", 0.5, 0.0, 0.3575], ["Ga", 0.6667, 0.3333, 0.3575], ["Ga", 0.8333, 0.6667, 0.3575], ["Ga", 0.8333, 0.1667, 0.3575], ["N", 0.1667, 0.6667, 0.3446], ["N", 0.3333, 1.0, 0.3446], ["N", 0.1667, 0.1667, 0.3446], ["N", 0.3333, 0.5, 0.3446], ["N", 0.5, 0.8333, 0.3446], ["N", 0.5, 0.3333, 0.3446], ["N", 0.6667, 0.6667, 0.3446], ["N", 0.8333, 1.0, 0.3446], ["N", 0.6667, 0.1667, 0.3446], ["N", 0.8333, 0.5, 0.3446], ["N", 0.0, 0.8333, 0.3446], ["N", 1.0, 0.3333, 0.3446], ["H", 0.3333, 1.0, 0.3239], ["H", 0.1667, 0.1667, 0.3239], ["H", 0.3333, 0.5, 0.3239], ["H", 0.5, 0.8333, 0.3239], ["H", 0.6667, 0.6667, 0.3239], ["H", 0.6667, 0.1667, 0.3239], ["H", 0.8333, 0.5, 0.3239], ["H", 0.0, 0.8333, 0.3239], ["H", 1.0, 0.3333, 0.3239], ["Ga", 0.9996, 0.5065, 0.006], ["Ga", 0.1673, 0.8373, 0.9977], ["Ga", 0.0026, 0.0017, 0.9968], ["Ga", 0.1709, 0.334, 0.0062], ["Ga", 0.3347, 0.6688, 0.9975], ["Ga", 0.3369, 0.1696, 0.9973], ["Ga", 0.5008, 0.4999, 0.9961], ["Ga", 0.6621, 0.8319, 0.9967], ["Ga", 0.4992, 0.9997, 0.0002], ["Ga", 0.6648, 0.3355, 0.0002], ["Ga", 0.8356, 0.6751, 0.9975], ["Ga", 0.8283, 0.1618, 0.0058], ["N", 0.1687, 0.669, 0.0127], ["N", 0.3337, 0.0032, 0.0127], ["N", 0.168, 0.1669, 0.0127], ["N", 0.3347, 0.503, 0.0123], ["N", 0.4991, 0.8331, 0.0128], ["N", 0.4983, 0.3358, 0.0128], ["N", 0.6643, 0.6671, 0.0117], ["N", 0.8338, 0.9986, 0.0123], ["N", 0.6668, 0.1683, 0.0138], ["N", 0.8329, 0.5039, 0.013], ["N", 0.0029, 0.8378, 0.0124], ["N", 0.9994, 0.3344, 0.0116], ["Ga", 0.17, 0.6704, 0.0525], ["Ga", 0.333, 0.0007, 0.0517], ["Ga", 0.1672, 0.1636, 0.0524], ["Ga", 0.3373, 0.5035, 0.0523], ["Ga", 0.5009, 0.8336, 0.0517], ["Ga", 0.4983, 0.3338, 0.0516], ["Ga", 0.666, 0.6665, 0.0509], ["Ga", 0.833, 0.9962, 0.0522], ["Ga", 0.6641, 0.1664, 0.0532], ["Ga", 0.8309, 0.5013, 0.0527], ["Ga", 0.0005, 0.8334, 0.0514], ["Ga", 0.9999, 0.3335, 0.0542], ["N", 0.0, 0.5, 0.0655], ["N", 0.1667, 0.8333, 0.0655], ["N", 0.0, 0.0, 0.0655], ["N", 0.1667, 0.3333, 0.0655], ["N", 0.3333, 0.6667, 0.0655], ["N", 0.3333, 0.1667, 0.0655], ["N", 0.5, 0.5, 0.0655], ["N", 0.6667, 0.8333, 0.0655], ["N", 0.5, 0.0, 0.0655], ["N", 0.6667, 0.3333, 0.0655], ["N", 0.8333, 0.6667, 0.0655], ["N", 0.8333, 0.1667, 0.0655], ["Ga", 0.0, 0.5, 0.1051], ["Ga", 0.1667, 0.8333, 0.1051], ["Ga", 0.0, 0.0, 0.1051], ["Ga", 0.1667, 0.3333, 0.1051], ["Ga", 0.3333, 0.6667, 0.1051], ["Ga", 0.3333, 0.1667, 0.1051], ["Ga", 0.5, 0.5, 0.1051], ["Ga", 0.6667, 0.8333, 0.1051], ["Ga", 0.5, 0.0, 0.1051], ["Ga", 0.6667, 0.3333, 0.1051], ["Ga", 0.8333, 0.6667, 0.1051], ["Ga", 0.8333, 0.1667, 0.1051], ["N", 0.1667, 0.6667, 0.1181], ["N", 0.3333, 1.0, 0.1181], ["N", 0.1667, 0.1667, 0.1181], ["N", 0.3333, 0.5, 0.1181], ["N", 0.5, 0.8333, 0.1181], ["N", 0.5, 0.3333, 0.1181], ["N", 0.6667, 0.6667, 0.1181], ["N", 0.8333, 1.0, 0.1181], ["N", 0.6667, 0.1667, 0.1181], ["N", 0.8333, 0.5, 0.1181], ["N", 0.0, 0.8333, 0.1181], ["N", 1.0, 0.3333, 0.1181], ["Ga", 0.1667, 0.6667, 0.1577], ["Ga", 0.3333, 1.0, 0.1577], ["Ga", 0.1667, 0.1667, 0.1577], ["Ga", 0.3333, 0.5, 0.1577], ["Ga", 0.5, 0.8333, 0.1577], ["Ga", 0.5, 0.3333, 0.1577], ["Ga", 0.6667, 0.6667, 0.1577], ["Ga", 0.8333, 1.0, 0.1577], ["Ga", 0.6667, 0.1667, 0.1577], ["Ga", 0.8333, 0.5, 0.1577], ["Ga", 0.0, 0.8333, 0.1577], ["Ga", 1.0, 0.3333, 0.1577], ["N", 0.0, 0.5, 0.1706], ["N", 0.1667, 0.8333, 0.1706], ["N", 0.0, 0.0, 0.1706], ["N", 0.1667, 0.3333, 0.1706], ["N", 0.3333, 0.6667, 0.1706], ["N", 0.3333, 0.1667, 0.1706], ["N", 0.5, 0.5, 0.1706], ["N", 0.6667, 0.8333, 0.1706], ["N", 0.5, 0.0, 0.1706], ["N", 0.6667, 0.3333, 0.1706], ["N", 0.8333, 0.6667, 0.1706], ["N", 0.8333, 0.1667, 0.1706], ["Ga", 0.0, 0.5, 0.2102], ["Ga", 0.1667, 0.8333, 0.2102], ["Ga", 0.0, 0.0, 0.2102], ["Ga", 0.1667, 0.3333, 0.2102], ["Ga", 0.3333, 0.6667, 0.2102], ["Ga", 0.3333, 0.1667, 0.2102], ["Ga", 0.5, 0.5, 0.2102], ["Ga", 0.6667, 0.8333, 0.2102], ["Ga", 0.5, 0.0, 0.2102], ["Ga", 0.6667, 0.3333, 0.2102], ["Ga", 0.8333, 0.6667, 0.2102], ["Ga", 0.8333, 0.1667, 0.2102], ["N", 0.1667, 0.6667, 0.2232], ["N", 0.3333, 1.0, 0.2232], ["N", 0.1667, 0.1667, 0.2232], ["N", 0.3333, 0.5, 0.2232], ["N", 0.5, 0.8333, 0.2232], ["N", 0.5, 0.3333, 0.2232], ["N", 0.6667, 0.6667, 0.2232], ["N", 0.8333, 1.0, 0.2232], ["N", 0.6667, 0.1667, 0.2232], ["N", 0.8333, 0.5, 0.2232], ["N", 0.0, 0.8333, 0.2232], ["N", 1.0, 0.3333, 0.2232], ["H", 0.3333, 1.0, 0.2438], ["H", 0.1667, 0.1667, 0.2438], ["H", 0.3333, 0.5, 0.2438], ["H", 0.5, 0.8333, 0.2438], ["H", 0.6667, 0.6667, 0.2438], ["H", 0.6667, 0.1667, 0.2438], ["H", 0.8333, 0.5, 0.2438], ["H", 0.0, 0.8333, 0.2438], ["H", 1.0, 0.3333, 0.2438], ["O", 0.4303, 0.7018, 0.8141], ["Ca", 0.82, 0.0223, 0.7453], ["O", 0.1291, 0.3055, 0.6626], ["Ca", 0.3605, 0.9112, 0.8781], ["O", 0.1299, 0.4827, 0.7314], ["O", 0.1339, 0.6162, 0.6647], ["Sc", 0.3671, 0.27, 0.7523], ["O", 0.5145, 0.4826, 0.7583], ["O", 0.8925, 0.9901, 0.6684], ["O", 0.1899, 0.1399, 0.8967], ["O", 0.4983, 0.2981, 0.6619], ["O", 0.3598, 0.9983, 0.9182], ["O", 0.4008, 0.6493, 0.7563], ["O", 0.0852, 0.672, 0.7865], ["Ca", 0.4225, 0.068, 0.8132], ["O", 0.3387, 0.4473, 0.8817], ["O", 0.692, 0.6708, 0.9105], ["Ca", 0.2139, 0.5349, 0.6306], ["O", 0.7405, 0.1172, 0.6044], ["Ca", 0.4658, 0.7851, 0.6914], ["O", 0.8796, 0.3859, 0.7711], ["Sc", 0.6103, 0.4047, 0.8274], ["O", 0.1313, 0.2107, 0.8424], ["O", 0.0142, 0.023, 0.9609], ["O", 0.367, 0.8705, 0.7813], ["Ca", 0.113, 0.1203, 0.7999], ["Ca", 0.5556, 0.4511, 0.6965], ["O", 0.9853, 0.7938, 0.8757], ["O", 0.6751, 0.2042, 0.9159], ["Sc", 0.5986, 0.6838, 0.7392], ["O", 0.4496, 0.5815, 0.7056], ["O", 0.6472, 0.052, 0.7599], ["Ca", 0.9674, 0.2147, 0.6267], ["Sc", 0.2972, 0.4632, 0.7297], ["O", 0.2615, 0.8745, 0.8367], ["O", 0.3381, 0.1748, 0.9605], ["Sc", 0.2993, 0.2675, 0.8659], ["O", 0.466, 0.8273, 0.9092], ["O", 0.8154, 0.0228, 0.8898], ["Ca", 0.601, 0.1934, 0.6388], ["O", 0.8728, 0.2987, 0.8262], ["O", 0.8284, 0.2992, 0.6599], ["O", 0.5226, 0.9852, 0.6622], ["O", 0.7035, 0.4538, 0.8662], ["Sc", 0.0548, 0.3632, 0.7682], ["O", 0.8462, 0.6555, 0.6065], ["Sc", 0.5158, 0.175, 0.9409], ["Ca", 0.3269, 0.3269, 0.9264], ["Ca", 0.682, 0.5027, 0.9383], ["O", 0.515, 0.4897, 0.6071], ["O", 0.0091, 0.4786, 0.6078], ["Ca", 0.5669, 0.8784, 0.6263], ["O", 0.4834, 0.4914, 0.9594], ["O", 0.2375, 0.3438, 0.766], ["O", 0.6716, 0.8714, 0.7114], ["O", 0.6625, 0.8435, 0.9604], ["O", 0.6637, 0.3293, 0.9645], ["O", 0.4539, 0.2274, 0.8503], ["Ca", 0.9965, 0.008, 0.8691], ["Sc", 0.3561, 0.8487, 0.9429], ["Sc", 0.7546, 0.7856, 0.6839], ["O", 0.9392, 0.1657, 0.7803], ["Ca", 0.7576, 0.0844, 0.6837], ["Ca", 0.2262, 0.8408, 0.6741], ["O", 0.0775, 0.6001, 0.8387], ["Sc", 0.7545, 0.1937, 0.791], ["Sc", 0.0528, 0.7803, 0.8389], ["O", 0.8207, 0.6869, 0.6576], ["O", 0.5216, 0.2596, 0.7297], ["Sc", 0.6517, 0.0208, 0.9056], ["O", 0.694, 0.8097, 0.6037], ["O", 0.7281, 0.6487, 0.7157], ["Ca", 0.6943, 0.4228, 0.7594], ["Ca", 0.2187, 0.7108, 0.7486], ["O", 0.8396, 0.6848, 0.9616], ["Sc", 0.5461, 0.8664, 0.7856], ["Ca", 0.1718, 0.9983, 0.9345], ["Ca", 0.9878, 0.9065, 0.639], ["O", 0.5061, 0.0083, 0.9636], ["O", 0.1898, 0.3481, 0.6064], ["Ca", 0.3403, 0.2873, 0.6301], ["O", 0.5062, 0.3116, 0.9125], ["O", 0.6259, 0.0168, 0.8131], ["Ca", 0.504, 0.6728, 0.9331], ["O", 0.3061, 0.1155, 0.7772], ["O", 0.0153, 0.0466, 0.6061], ["Sc", 0.0872, 0.1511, 0.6875], ["O", 0.9517, 0.1803, 0.7106], ["O", 0.1727, 0.4828, 0.8005], ["O", 0.8061, 0.5729, 0.8137], ["O", 0.9999, 0.9129, 0.8222], ["Ca", 0.3788, 0.1374, 0.6929], ["O", 0.5829, 0.0671, 0.8712], ["O", 0.6164, 0.2793, 0.7968], ["Ca", 0.9111, 0.5358, 0.6414], ["Ca", 0.4475, 0.0386, 0.7489], ["Sc", 0.5958, 0.262, 0.8828], ["Ca", 0.4837, 0.6277, 0.8535], ["Ca", 0.8349, 0.8581, 0.9372], ["O", 0.3599, 0.723, 0.6058], ["Ca", 0.0912, 0.3948, 0.8431], ["O", 0.1701, 0.0178, 0.6704], ["O", 0.4798, 0.4769, 0.8202], ["Sc", 0.6745, 0.6533, 0.6265], ["Sc", 0.2459, 0.7124, 0.8108], ["Sc", 0.7757, 0.6584, 0.8764], ["Sc", 0.3791, 0.5222, 0.7902], ["Ca", 0.7607, 0.0843, 0.848], ["O", 0.5963, 0.7338, 0.6567], ["O", 0.327, 0.8823, 0.7141], ["O", 0.4108, 0.1627, 0.6037], ["O", 0.7117, 0.7477, 0.8508], ["Ca", 0.0229, 0.402, 0.6894], ["O", 0.6949, 0.8147, 0.7711], ["O", 0.3333, 0.6698, 0.9611], ["Ca", 0.7816, 0.7611, 0.8084], ["O", 0.2759, 0.2625, 0.7137], ["O", 0.1858, 0.836, 0.9616], ["Sc", 0.9382, 0.5033, 0.8072]]}, "definitions": "The barrier for holes is the channel's valence edge less the insulator's, and that for electrons is the insulator's conduction edge less the channel's. By our own rule, the glass's valence edge passes over one filled level for every 20 anions, which in oxides usually puts it 0.2 to 0.7 eV under the highest, and with nitrogen can put it further. Its conduction edge passes over up to as many empty levels that are spread over fewer than ten atoms.", "run_times": ["r²SCAN and HSE06 on the channel's crystal (4 atoms): 11 s on 16 vCPUs (Intel Xeon).", "melt, quench and vibrations of the glass with PET-MAD, 6 runs (110 atoms): 2,380 to 2,466 s each on 4 vCPUs (AMD EPYC).", "r²SCAN relaxation of the glass in the DFT code, 6 runs (110 atoms): 155 to 842 s each on 16 vCPUs (Intel Xeon).", "levels of the glass in the DFT code, once with HSE06 and twice with dielectric-dependent PBE0, 6 runs (110 atoms): 459 to 2,198 s each on 16 vCPUs (Intel Xeon).", "melt and quench of the insulator on the channel with PET-MAD, 10 runs (287 atoms): 1,112 to 1,714 s each on 16 vCPUs (AMD EPYC, Intel Xeon).", "r²SCAN relaxation of the stack in the DFT code, 10 runs (377 atoms): 511 to 2,278 s each on 16 vCPUs (Intel Xeon)."]}